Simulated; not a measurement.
{"formula": "CeO2", "space_group": "Fm-3m", "property": "surface energy and band edges", "of": {"face": "(3 3 1)", "termination": "O, with Ce at 0.31 Å beneath it as cut"}, "method": {"name": "r²SCAN on a slab, with HSE06 for the band edges that are marked so", "program": "dft", "known_error": "In our tests on ten faces, ionisation energies were on average 0.4 eV off in HSE06 and 0.8 in r²SCAN, and up to 1.1 and 1.7 too low (MgO), and seven faces' affinities 0.3 and 0.4 eV off on average, and up to 0.9 and 1.2; the surface energy is untested."}, "notes": ["The cut breaks 18.6 Ce–O (2.35 Å) bonds per nm², for the two new faces together.", "The slab is bare and stoichiometric. A learned potential (PET-OMat) chose its cut and starting positions, from which r²SCAN relaxed it, with its middle held. A reconstruction may have been missed.", "The remaining notes are on the crystal's structure and ground state.", "The gap in r²SCAN is typically 20 to 30% too narrow, by our tests."], "structure": {"cell": {"a": 5.438}, "sites": [["Ce", "4a", 0, 0, 0], ["O", "8c", 0.25, 0.25, 0.25]], "relaxed_in": "r²SCAN", "starting_structure": "a measured one from the Crystallography Open Database", "slab": {"atoms": 45, "thickness_A": 18.7, "surface_cell": {"a": 3.84, "b": 8.6, "gamma": 77.1}}}, "values": {"surface_energy_J_per_m2": 1.09, "ionisation_energy_eV": 5.91, "electron_affinity_eV": 3.71, "ionisation_energy_hse06_eV": 6.57, "electron_affinity_hse06_eV": 3.05, "gap_at_face_eV": 2.2, "tensile_surface_stress_averaged_over_directions_N_per_m": 1.9, "outer_atoms_move_out_from_slab_middle_A": {"O": -0.06}}, "measured": ["Measured on CeO2 (Fm-3m): electron affinity 4 eV (from conduction band minimum versus vacuum).", "Measured on CeO2 (Fm-3m): ionisation energy 7.7 eV (film, (111) face, photoelectron spectroscopy).", "Measured on CeO2 (Fm-3m): ionisation energy 7.55 eV (film, (111) face, photoelectron spectroscopy).", "Measured on CeO2 (Fm-3m): ionisation energy 8.1 eV (film, (100) face, photoelectron spectroscopy).", "Measured on CeO2 (Fm-3m): mean surface energy 1.16 J/m² (surface enthalpy, anhydrous surface, averaged over facets, calorimetry on nanoparticles).", "Measured on CeO2 (Fm-3m): mean surface energy 0.86 J/m² (surface enthalpy, hydrated surface, averaged over facets, calorimetry on nanoparticles)."], "ground_state": {"method": "r²SCAN", "program": "dft", "energy_above_hull_meV_per_atom": 0, "magnetic_order": "none"}, "run_times": {"this_property": ["The learned potential PET-OMat, first guess at the structure, which DFT may not use (3 atoms): 9 s on 4 vCPUs (AMD EPYC).", "The learned potential PET-OMat, screening and relaxations of candidate slabs, 3 runs (at most 128 atoms): from 30 s (1 face) to 53 s (7 faces) on 16 vCPUs, summing to 1.9 min.", "r²SCAN relaxation in a fixed cell (15 atoms, 25 k-points, cell with vacuum, 3 steps): 16 s on 4 vCPUs (AMD EPYC).", "r²SCAN relaxation in a fixed cell, 7 runs (cell with vacuum): from 8 s (21 atoms, 25 k-points, 2 steps) to 7.9 min (66 atoms, 10 k-points, 6 steps) on 16 vCPUs, summing to 14 min.", "r²SCAN single point, 13 runs: from 3 s (3 atoms, 288 k-points) to 2.3 min (48 atoms, 8 k-points, cell with vacuum) on 4 vCPUs (AMD EPYC), summing to 8.2 min.", "r²SCAN single point, 3 runs (cell with vacuum): from 1.8 min (48 atoms, 12 k-points) to 3.6 min (66 atoms, 12 k-points) on 16 vCPUs, summing to 7.8 min.", "r²SCAN single point with band energies, 2 runs: 1 s (3 atoms, 6×6×6 k-mesh, bands at 1 k-point) and 22 s (21 atoms, 36 k-points, bands at 16 k-points, cell with vacuum) on 4 vCPUs (AMD EPYC).", "r²SCAN single point with band energies, 3 runs (cell with vacuum): from 53 s (33 atoms, 24 k-points, bands at 33 k-points) to 5.5 min (66 atoms, 12 k-points, bands at 21 k-points) on 16 vCPUs, summing to 8.4 min.", "HSE06 single point with band energies (3 atoms, 6×6×6 k-mesh, bands at 4 k-points): 8 s on 16 vCPUs (Intel Xeon).", "HSE06 single point, 4 runs (cell with vacuum): from 31 s (15 atoms, 16 k-points) to 29 min (48 atoms, 8 k-points) on 16 vCPUs, summing to 41 min.", "Together these used 20 vCPU-hours.", "These runs were for 4 cuts of its faces together."]}}